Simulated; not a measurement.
{"formula": "La2Mo2O9", "space_group": "P1", "property": "spin–orbit splittings at the band edges", "method": {"name": "r²SCAN with spin–orbit coupling", "program": "dft", "known_error": "In our tests on 11 semiconductors with no atom heavier than tellurium, r²SCAN's split-off energies were typically 5% under the measured ones (in Carrier and Wei, arXiv:cond-mat/0403409), while its gaps are usually too narrow, and its spin splittings have had only one test against measurement (Sakano et al., arXiv:1205.3005)."}, "notes": ["The bands, and so the gap, were made self-consistent with spin–orbit coupling, with no atom moved.", "Coordinates of k are in the reciprocal axes of the conventional cell.", "The remaining notes are on the crystal's structure and ground state.", "In a wide-gap oxide of Ti, V, Nb, Ta, Mo or W, the gap in r²SCAN is typically 0 to 15% below the measured edge of absorption, by our tests."], "caution": "The crystal's structure or ground state is in some doubt; see the notes after the results.", "values": {"r²SCAN_gap_without_the_coupling_eV": 3.11, "r²SCAN_gap_with_the_coupling_eV": 3.1, "valence_top_at": "Γ", "conduction_bottom_at": "near k = (0.02, −0.17, 0)", "valence_spin_splitting_meV": 0, "valence_spin_splitting_coefficient_α_eV_Å": "under 0.05", "conduction_spin_splitting_meV": 11, "conduction_spin_splitting_coefficient_α_eV_Å": "under 0.05"}, "structure": {"cell": {"a": 7.049, "b": 7.21, "c": 7.323, "alpha": 93.56, "beta": 90.48, "gamma": 88.6}, "sites": [["La", "1a", 0, 0, 0], ["La", "1a", 0.2243, 0.4189, 0.3032], ["La", "1a", 0.5139, 0.2349, 0.8321], ["La", "1a", 0.744, 0.7601, 0.5812], ["Mo", "1a", 0.0463, 0.4173, 0.7728], ["Mo", "1a", 0.1914, 0.9126, 0.4744], ["Mo", "1a", 0.5294, 0.7876, 0.0215], ["Mo", "1a", 0.7017, 0.2966, 0.3609], ["O", "1a", 0.0478, 0.0057, 0.6553], ["O", "1a", 0.1965, 0.3296, 0.9676], ["O", "1a", 0.212, 0.0704, 0.3015], ["O", "1a", 0.2578, 0.3506, 0.6272], ["O", "1a", 0.3657, 0.681, 0.1657], ["O", "1a", 0.3533, 0.9614, 0.9479], ["O", "1a", 0.4094, 0.8444, 0.5642], ["O", "1a", 0.5364, 0.256, 0.1753], ["O", "1a", 0.5798, 0.5974, 0.8576], ["O", "1a", 0.5673, 0.4993, 0.4459], ["O", "1a", 0.6667, 0.1195, 0.5116], ["O", "1a", 0.7178, 0.8383, 0.1839], ["O", "1a", 0.7033, 0.9432, 0.8522], ["O", "1a", 0.8563, 0.2843, 0.8597], ["O", "1a", 0.9132, 0.2711, 0.2247], ["O", "1a", 0.9069, 0.4335, 0.5476], ["O", "1a", 1.02, 0.6583, 0.8346], ["O", "1a", 1.0519, 0.7246, 0.3853]], "relaxed_in": "r²SCAN", "starting_structure": "a calculated one from the Materials Project"}, "ground_state": {"method": "r²SCAN", "program": "dft", "energy_above_hull_meV_per_atom": 18, "magnetic_order": "none"}, "notes_on_the_results": {"notes": ["Without the coupling, neither edge is a threefold level that lies clear of the other bands, so no split-off energy is given.", "Spins at the valence edge: the band's two branches lie within 1 meV of each other. Near Γ they have no splitting that is linear in k, or one with a coefficient under 0.05 eV Å. The fit gives about 0.036, which is too small to be resolved here.", "Spins at the conduction edge: the band's two branches lie 11 meV apart. The edge lies 0.147 Å⁻¹ from Γ, where time reversal makes them meet, and 3.2 meV lower than the band there. Near Γ they have no splitting that is linear in k, or one with a coefficient under 0.05 eV Å. The fit gives about 0.042, which is too small to be resolved here.", "The remaining notes are on the crystal's structure and ground state.", "The crystal's relaxation moved far from the starting structure.", "Another structure of this formula, one built by analogy in space group P-1, lies 18 meV per atom below the crystal."]}, "run_times": {"this_property": ["r²SCAN+SOC single point with band energies (26 atoms, 36 k-points, with a search for the band edges over many further k-points): 2.5 min on 16 vCPUs (AMD EPYC)."]}}